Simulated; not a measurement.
{"material": "amorphous SiO₂/largely crystalline HfO₂ with an oxide layer of 50% Ge and 50% Lu", "family": "dipole layers between amorphous silica and largely crystalline hafnia", "design": {"dopant": "Ge", "codopant": "Lu", "share": 50}, "added_cations_1e14_per_cm2": {"Ge": 3.63, "Lu": 3.63}, "method": "Learned potentials made this structure. NEP89 quenched the two films, and PET-MAD relaxed them, and then, with every mass set to 25 u, melted the middle of the stack at 5000 K, held it at 3200 K for 4.5 ps, cooled it to 1400 K in 9 ps and then to 100 K, and relaxed it. r²SCAN at 500 eV (PAW, Γ point, dipole correction) then relaxed it for up to 12 steps, towards 0.12 eV/Å. Atoms tagged 0 stayed where the potentials put them, and those tagged 2 moved as one body. The undoped stacks' and crystalline oxides' values were calculated beforehand in the DFT code, with the same PAW files. A threshold shift is the vacuum step of a blank, which is the same stack with a layer of HfO₂, less this stack's.", "check_against_measurements": "This method missed its check: for six elements, differences between mean shifts were 0.32 V off, where 0.25 was allowed and predicting no change gives 0.44. That supports a large change's direction, and not its size. The other quantities are unchecked. No measured shift was compared for Ge. No measured shift was compared for Lu.", "limits": "There is no silicon channel, gate metal or fixed charge, and the layer was put at the interface by hand. The potentials have no explicit long-range electrostatics. PET-MAD's energies favour large dipoles more than r²SCAN's do, so it probably exaggerates differences between layers. The slab's free faces can set its gap. The melt's height is fixed by an assumed volume for each oxide, which the added thickness mostly repeats.", "note": "This is one small glass. Its step scatters from glass to glass by 0.6 to 1.2 V, depending on the layer, so only the mean of many is a prediction. A state's shares are as the DFT code divides it among the atoms, and another division would give other shares.", "zero_of_the_shifts": "The blank only adds HfO₂ to HfO₂, which should shift nothing, yet its vacuum step lies 0.26 ± 0.05 V from that of the stack with no layer, for an unknown cause. So the zero of these shifts is unsure by about that much, and those from the blank were mostly more negative than the measured ones. This layer's mean shift is negative from the blank and positive from the stack with no layer, so the calculation doesn't show which way it moves a threshold.", "threshold_shift_of_all_cells_V": {"mean": -0.124, "standard_error": 0.075, "cells": 124, "mean_from_the_stack_with_no_layer": 0.142}, "r2SCAN": {"vacuum_step_hafnia_less_silica_eV": -0.282, "slab_gap_eV": 4.001, "highest_filled_state_shares": {"O": 0.86, "Si": 0.02, "Hf": 0.01, "Ge": 0.0, "Lu": 0.11}, "lowest_empty_state_shares": {"O": 0.67, "Si": 0.25, "Hf": 0.04, "Ge": 0.02, "Lu": 0.01}, "threshold_shift_V": -0.265, "largest_force_left_eV_per_angstrom": 0.072, "dopants": {"Ge": {"effective_coordination_number": 3.99, "oxygen_bond_angstrom": 1.755, "share_of_its_oxygens_on_Si": 0.21, "share_of_its_oxygens_on_Hf": 0.5}, "Lu": {"effective_coordination_number": 5.21, "oxygen_bond_angstrom": 2.206, "share_of_its_oxygens_on_Si": 0.39, "share_of_its_oxygens_on_Hf": 0.61}}, "Si_O_Si_bridges": 42, "oxygens_on_one_Si": 11, "O_O_bonds": 0}, "structure_from_the_learned_potentials": {"cell_angstrom": [10.5, 10.5, 29.0], "elements": "O O Si Si O O O O O Si O O O Si Si Si O O Si O Si O O Si O Si O Si O O O O O O O Si Si O Si O Si Si Si O O O Si Si O Si O O O O Si O O Si O O O O O O Si O O O O O Si O Hf O O O O Hf Hf Hf O O O O O Hf O Hf O Hf O O O O Hf Hf O O Hf O O O Hf Hf Hf O O O O Hf O O Hf O O Hf Hf O O O O O O O O Hf O Hf O O O O Hf O O O Hf Hf O Hf O O Hf O O Ge Lu Lu O O O O O Lu Ge O O O Ge Lu O O O Ge O O", "tags": "0101110001010011111010110011101101100000001000010100000110111011010100112212122211112121211122221212111212221122211211221221111211121221222112121111111111111111111111", "positions_angstrom": [[4.548, 9.423, 6.27], [9.649, 3.563, 9.376], [1.286, 8.733, 8.88], [0.026, 3.426, 10.706], [2.083, 0.144, 14.024], [3.08, 0.851, 10.222], [8.358, 1.677, 8.441], [8.595, 7.397, 7.734], [8.01, 4.345, 7.546], [4.606, 6.634, 10.225], [7.079, 8.586, 5.781], [0.801, 2.016, 10.894], [4.397, 6.359, 8.658], [4.321, 5.8, 7.161], [5.132, 8.633, 12.137], [3.258, 9.657, 14.402], [8.644, 8.693, 10.201], [7.705, 5.876, 12.948], [6.267, 5.954, 12.306], [0.946, 1.65, 8.423], [9.103, 7.487, 9.263], [2.76, 8.645, 8.192], [5.837, 1.325, 9.657], [2.896, 4.2, 14.673], [8.089, 6.135, 5.555], [7.242, 4.876, 6.201], [6.457, 9.314, 11.515], [4.285, 1.846, 9.786], [4.374, 9.598, 13.175], [6.336, 0.711, 5.299], [4.278, 8.128, 10.797], [4.173, 3.078, 10.824], [6.229, 2.314, 7.338], [8.381, 8.467, 13.089], [1.479, 4.955, 15.095], [0.662, 1.818, 6.812], [0.393, 9.435, 6.205], [3.767, 2.085, 8.273], [6.037, 2.273, 5.74], [2.039, 2.406, 6.236], [8.977, 3.139, 8.01], [6.831, 1.205, 8.339], [1.489, 0.959, 9.862], [0.237, 0.528, 5.906], [6.647, 10.227, 7.718], [4.456, 2.57, 5.6], [3.451, 2.866, 6.855], [8.081, 9.3, 11.704], [1.895, 8.942, 5.763], [3.973, 4.315, 11.846], [9.952, 2.892, 6.727], [6.951, 3.549, 5.229], [3.434, 4.455, 7.137], [9.718, 8.455, 5.612], [8.378, 7.651, 6.147], [2.814, 4.234, 12.992], [0.929, 7.029, 11.774], [3.227, 8.516, 6.618], [6.648, 8.642, 18.05], [3.578, 5.634, 10.983], [2.728, 8.154, 14.701], [3.613, 6.975, 6.291], [1.03, 4.72, 10.471], [6.136, 6.236, 10.668], [6.135, 9.835, 6.22], [9.29, 6.171, 10.178], [0.512, 7.299, 9.056], [5.483, 7.253, 12.945], [0.296, 9.447, 7.818], [5.799, 5.492, 6.595], [0.402, 6.198, 10.562], [1.146, 9.848, 10.047], [1.577, 0.013, 22.241], [5.412, 8.767, 21.762], [10.409, 7.492, 14.67], [0.208, 0.017, 23.714], [1.528, 7.057, 20.071], [9.414, 1.763, 23.342], [1.576, 7.013, 22.24], [9.414, 8.761, 23.344], [9.441, 4.979, 14.622], [5.732, 3.588, 16.09], [1.209, 3.46, 20.031], [3.983, 10.235, 15.818], [5.457, 7.016, 23.72], [8.345, 6.944, 14.572], [8.269, 0.013, 23.77], [5.351, 5.23, 19.574], [2.689, 1.763, 21.958], [7.947, 7.041, 18.312], [6.768, 3.477, 20.164], [5.4, 4.598, 12.559], [0.209, 7.016, 23.715], [8.268, 3.514, 23.768], [4.161, 8.762, 23.345], [6.825, 7.013, 22.246], [8.431, 3.454, 16.52], [0.162, 5.269, 21.757], [10.376, 4.647, 16.519], [7.937, 1.763, 21.958], [4.298, 3.548, 19.474], [1.248, 8.29, 17.821], [5.333, 1.859, 19.657], [1.576, 3.513, 22.241], [5.372, 8.746, 19.596], [8.268, 7.012, 23.771], [5.457, 0.015, 23.719], [7.938, 5.264, 21.957], [4.468, 5.766, 17.595], [7.977, 3.259, 18.516], [7.939, 8.762, 21.958], [5.457, 3.515, 23.72], [4.161, 5.262, 23.346], [8.302, 8.813, 15.71], [9.556, 4.477, 18.544], [4.162, 1.762, 23.347], [10.276, 8.569, 16.362], [4.121, 6.887, 19.831], [0.162, 8.767, 21.758], [5.411, 5.268, 21.763], [6.643, 7.106, 20.089], [0.208, 3.514, 23.713], [3.016, 3.514, 23.768], [9.463, 6.936, 19.664], [6.985, 5.226, 18.311], [0.701, 1.81, 18.907], [9.228, 1.613, 18.746], [6.826, 0.012, 22.247], [0.617, 2.879, 17.114], [10.032, 2.153, 14.252], [7.356, 1.0, 15.613], [3.017, 0.013, 23.769], [2.817, 6.916, 18.296], [0.162, 1.768, 21.756], [2.69, 8.763, 21.954], [1.882, 0.697, 17.471], [9.413, 5.263, 23.343], [6.825, 3.514, 22.246], [5.41, 1.768, 21.762], [0.372, 5.322, 19.678], [1.353, 5.538, 17.876], [3.016, 7.013, 23.768], [0.232, 8.694, 19.592], [2.689, 5.263, 21.956], [9.627, 3.803, 11.976], [3.361, 10.282, 17.451], [1.603, 6.742, 13.764], [8.798, 0.087, 14.217], [9.282, 9.096, 18.248], [6.685, 6.368, 15.703], [3.011, 2.758, 15.242], [3.812, 8.666, 18.062], [8.669, 0.23, 12.066], [1.302, 1.517, 15.391], [9.17, 3.535, 13.622], [4.24, 0.411, 18.838], [9.278, 6.553, 16.802], [4.006, 5.367, 14.97], [7.144, 2.746, 15.508], [7.726, 10.477, 17.548], [6.452, 10.454, 20.135], [6.607, 1.807, 18.094], [1.084, 0.001, 19.978], [5.359, 5.323, 16.094], [7.484, 3.064, 13.812], [10.319, 10.404, 15.742]]}, "structure_after_r2SCAN": {"cell_angstrom": [10.5, 10.5, 29.0], "elements": "O O Si Si O O O O O Si O O O Si Si Si O O Si O Si O O Si O Si O Si O O O O O O O Si Si O Si O Si Si Si O O O Si Si O Si O O O O Si O O Si O O O O O O Si O O O O O Si O Hf O O O O Hf Hf Hf O O O O O Hf O Hf O Hf O O O O Hf Hf O O Hf O O O Hf Hf Hf O O O O Hf O O Hf O O Hf Hf O O O O O O O O Hf O Hf O O O O Hf O O O Hf Hf O Hf O O Hf O O Ge Lu Lu O O O O O Lu Ge O O O Ge Lu O O O Ge O O", "tags": "0101110001010011111010110011101101100000001000010100000110111011010100112212122211112121211122221212111212221122211211221221111211121221222112121111111111111111111111", "positions_angstrom": [[4.548, 9.423, 6.27], [9.668, 3.539, 9.366], [1.286, 8.733, 8.88], [0.156, 3.422, 10.615], [2.282, -0.07, 13.939], [3.127, 0.811, 10.2], [8.358, 1.677, 8.441], [8.595, 7.397, 7.734], [8.01, 4.345, 7.546], [4.746, 6.63, 10.192], [7.079, 8.586, 5.781], [0.904, 2.018, 10.864], [4.397, 6.359, 8.658], [4.321, 5.8, 7.161], [5.372, 8.603, 12.045], [3.509, 9.494, 14.288], [8.8, 8.684, 10.124], [7.945, 5.795, 12.777], [6.495, 5.895, 12.175], [0.946, 1.65, 8.423], [9.172, 7.438, 9.23], [2.76, 8.645, 8.192], [5.854, 1.301, 9.652], [3.157, 4.06, 14.589], [8.089, 6.135, 5.555], [7.242, 4.876, 6.201], [6.672, 9.316, 11.425], [4.313, 1.821, 9.766], [4.618, 9.557, 13.075], [6.336, 0.711, 5.299], [4.485, 8.14, 10.718], [4.232, 3.096, 10.734], [6.229, 2.314, 7.338], [8.606, 8.388, 12.959], [1.757, 4.82, 15.017], [0.662, 1.818, 6.812], [0.393, 9.435, 6.205], [3.767, 2.085, 8.273], [6.037, 2.273, 5.74], [2.039, 2.406, 6.236], [8.977, 3.139, 8.01], [6.831, 1.205, 8.339], [1.536, 0.934, 9.842], [0.237, 0.528, 5.906], [6.647, 10.227, 7.718], [4.456, 2.57, 5.6], [3.451, 2.866, 6.855], [8.287, 9.276, 11.622], [1.895, 8.942, 5.763], [4.154, 4.303, 11.788], [9.952, 2.892, 6.727], [6.951, 3.549, 5.229], [3.434, 4.455, 7.137], [9.718, 8.455, 5.612], [8.378, 7.651, 6.147], [2.995, 4.189, 12.916], [1.018, 6.942, 11.685], [3.227, 8.516, 6.618], [7.02, 8.346, 17.879], [3.732, 5.674, 11.022], [3.033, 7.964, 14.532], [3.613, 6.975, 6.291], [1.148, 4.702, 10.258], [6.288, 6.185, 10.537], [6.135, 9.835, 6.22], [9.333, 6.108, 10.13], [0.512, 7.299, 9.056], [5.737, 7.207, 12.819], [0.296, 9.447, 7.818], [5.799, 5.492, 6.595], [0.45, 6.135, 10.486], [1.168, 9.837, 10.05], [1.998, -0.267, 22.048], [5.833, 8.487, 21.569], [10.7, 7.366, 14.487], [0.63, -0.263, 23.521], [1.934, 6.795, 19.884], [9.836, 1.483, 23.148], [1.998, 6.733, 22.047], [9.836, 8.481, 23.151], [9.711, 4.849, 14.503], [6.013, 3.356, 15.928], [1.597, 3.204, 19.846], [4.274, 10.041, 15.679], [5.878, 6.736, 23.527], [8.63, 6.802, 14.424], [8.69, -0.267, 23.577], [5.723, 4.96, 19.39], [3.11, 1.483, 21.765], [8.333, 6.767, 18.204], [7.17, 3.203, 19.976], [5.617, 4.541, 12.43], [0.631, 6.736, 23.522], [8.69, 3.234, 23.575], [4.583, 8.482, 23.152], [7.247, 6.733, 22.053], [8.745, 3.211, 16.343], [0.583, 4.989, 21.564], [10.677, 4.458, 16.382], [8.358, 1.483, 21.765], [4.692, 3.268, 19.294], [1.622, 8.064, 17.629], [5.728, 1.591, 19.474], [1.998, 3.233, 22.048], [5.753, 8.483, 19.41], [8.69, 6.732, 23.578], [5.879, -0.265, 23.526], [8.359, 4.984, 21.764], [4.813, 5.504, 17.438], [8.357, 2.982, 18.334], [8.361, 8.482, 21.765], [5.879, 3.235, 23.527], [4.582, 4.983, 23.153], [8.623, 8.63, 15.576], [9.862, 4.295, 18.4], [4.583, 1.482, 23.154], [10.617, 8.368, 16.219], [4.516, 6.636, 19.652], [0.584, 8.488, 21.565], [5.832, 4.988, 21.57], [7.038, 6.83, 19.92], [0.63, 3.234, 23.52], [3.438, 3.234, 23.575], [9.872, 6.689, 19.525], [7.328, 4.974, 18.112], [1.061, 1.554, 18.772], [9.591, 1.356, 18.603], [7.248, -0.268, 22.054], [0.918, 2.683, 17.004], [10.329, 2.02, 14.117], [7.654, 0.778, 15.436], [3.438, -0.267, 23.576], [3.187, 6.671, 18.124], [0.583, 1.488, 21.563], [3.112, 8.484, 21.761], [2.26, 0.511, 17.343], [9.834, 4.983, 23.15], [7.247, 3.234, 22.053], [5.832, 1.488, 21.569], [0.758, 5.061, 19.496], [1.699, 5.315, 17.703], [3.437, 6.733, 23.575], [0.62, 8.428, 19.419], [3.11, 4.984, 21.763], [9.879, 3.872, 11.929], [3.703, 10.043, 17.324], [1.884, 6.555, 13.592], [9.137, -0.093, 14.107], [9.644, 8.833, 18.114], [6.995, 6.141, 15.506], [3.279, 2.591, 15.079], [4.18, 8.412, 17.875], [8.918, 0.186, 11.974], [1.569, 1.347, 15.304], [9.433, 3.4, 13.531], [4.606, 0.128, 18.717], [9.637, 6.369, 16.646], [4.304, 5.187, 14.853], [7.426, 2.515, 15.36], [8.095, 10.202, 17.387], [6.878, 10.176, 19.92], [6.969, 1.557, 17.89], [1.488, -0.273, 19.802], [5.689, 5.095, 15.936], [7.754, 2.916, 13.677], [10.577, 10.262, 15.738]]}, "run_times": ["melt and quench of 2 cells with the learned potential PET-MAD, 64 runs (166 atoms): 2,081 to 5,269 s each on 4 vCPUs (AMD EPYC, Intel Xeon).", "r²SCAN relaxation, 128 runs (166 atoms): 111 to 739 s each on 16 vCPUs (AMD EPYC, Intel Xeon).", "HSE06 single point, 4 runs (166 atoms): 415 to 2,049 s each on 16 vCPUs (AMD EPYC, Intel Xeon)."]}